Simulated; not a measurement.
{"formula": "ZrNiGe", "space_group": "Pnma", "property": "Seebeck coefficient against doping and temperature", "of": {"carriers": "holes"}, "method": {"name": "Boltzmann equation at a constant relaxation time, on r²SCAN's bands with spin–orbit coupling", "program": "The DFT code and BoltzTraP2 26.3.1", "known_error": "In our tests on six undoped semimetals at 300 K, it had the wrong sign in four, and missed the measured coefficients by 9 to 177 μV/K. In later tests with the DFT code on ScAs and WSi₂, whose bands overlap by over 1 eV, it had the right signs, and missed their small coefficients by up to 7 μV/K. Our only test on a doped crystal whose bands overlap by over 0.1 eV in r²SCAN was Cu₃SbSe₄, which is really a semiconductor, and there it missed measured coefficients by up to 340 μV/K."}, "notes": ["BoltzTraP2 interpolated the bands from 783 k-points that symmetry leaves distinct, and misses further points near the edges by about 3 meV.", "Each mass is that of one parabolic band with as many holes and the same conductivity or Seebeck coefficient. Those are of the holes alone, and count the undoped crystal's own among them.", "The values without an axis are for grains of all orientations side by side.", "While one sign of carrier conducts, the coefficient depends on how the relaxation time changes with energy, and not on its length. The second set of values has scattering in proportion to the density of states, which in doped crystals missed measurements by more, nearly always falling short, and sometimes had the wrong sign. Among undoped semimetals it had the measured sign in CoSi, NbP, NbAs, TaAs and ScAs, but on r²SCAN's bands not in Fe₂VAl.", "Doping only moves the Fermi level in the static crystal's bands, which is crude at 10²¹ per cm³. Phonon drag and polarons are left out, and whether the crystal can be so doped or so heated isn't calculated."], "caution": "Some of these results are doubtful; see the notes after them.", "structure": {"cell": {"a": 6.56, "b": 3.879, "c": 7.328}, "sites": [["Zr", "4c", 0.0165, 0.25, 0.1914], ["Ni", "4c", 0.1395, 0.25, 0.5625], ["Ge", "4c", 0.2676, 0.25, 0.8873]], "relaxed_in": "r²SCAN", "starting_structure": "a calculated one from the Materials Project"}, "values": {"net_doping_per_cm3": [1e+18, 1e+19, 1e+20, 1e+21], "seebeck_coefficient_microvolt_per_K": {"300 K": [-42, -41, -35, 29], "600 K": [-53, -53, -47, 13], "900 K": [-56, -56, -53, -15]}, "seebeck_coefficient_with_scattering_by_density_of_states_microvolt_per_K": {"300 K": [21, 20, 14, -29], "600 K": [-1, -1, -3, -28], "900 K": [-15, -15, -16, -27]}, "seebeck_coefficient_by_axis_microvolt_per_K": {"a": {"300 K": [7, 8, 12, 18], "600 K": [-11, -10, -5, 26], "900 K": [-33, -32, -29, 6]}, "b": {"300 K": [-30, -30, -23, 34], "600 K": [-24, -24, -19, 28], "900 K": [-21, -21, -18, 11]}, "c": {"300 K": [-86, -86, -84, 35], "600 K": [-116, -116, -114, -34], "900 K": [-112, -112, -110, -72]}}, "conductivity_over_relaxation_time_1e18_per_ohm_m_s": {"300 K": [28, 28, 26, 28], "600 K": [34, 33, 33, 31], "900 K": [42, 42, 41, 38]}, "conductivity_over_relaxation_time_by_axis_1e18_per_ohm_m_s": {"a": {"300 K": [18, 18, 18, 24], "600 K": [22, 22, 22, 24], "900 K": [27, 27, 27, 27]}, "b": {"300 K": [37, 36, 35, 46], "600 K": [44, 44, 44, 46], "900 K": [53, 53, 53, 53]}, "c": {"300 K": [29, 28, 25, 15], "600 K": [35, 34, 33, 22], "900 K": [45, 45, 44, 35]}}, "undoped_seebeck_coefficient_microvolt_per_K": {"300 K": -42, "600 K": -53, "900 K": -57}, "undoped_seebeck_coefficient_with_scattering_by_density_of_states_microvolt_per_K": {"300 K": 21, "600 K": -1, "900 K": -15}, "undoped_seebeck_coefficient_by_axis_microvolt_per_K": {"a": {"300 K": 7, "600 K": -11, "900 K": -33}, "b": {"300 K": -30, "600 K": -24, "900 K": -21}, "c": {"300 K": -86, "600 K": -116, "900 K": -112}}, "undoped_conductivity_over_relaxation_time_1e18_per_ohm_m_s": {"300 K": 28, "600 K": 34, "900 K": 42}, "undoped_conductivity_over_relaxation_time_by_axis_1e18_per_ohm_m_s": {"a": {"300 K": 18, "600 K": 22, "900 K": 27}, "b": {"300 K": 37, "600 K": 44, "900 K": 53}, "c": {"300 K": 29, "600 K": 35, "900 K": 45}}, "undoped_carriers_of_each_sign_per_cm3": {"300 K": 2.7e+20, "600 K": 4.9e+20, "900 K": 8.6e+20}, "fermi_level_below_the_valence_band_top_eV": {"300 K": [0.22, 0.22, 0.23, 0.33], "600 K": [0.23, 0.23, 0.24, 0.32], "900 K": [0.24, 0.24, 0.25, 0.3]}, "conductivity_mass_in_electron_masses": {"300 K": [0.6, 0.61, 0.64, 1.0], "600 K": [0.88, 0.88, 0.91, 1.2], "900 K": [1.3, 1.3, 1.3, 1.6]}, "seebeck_mass_in_electron_masses": {"300 K": [0.76, 0.76, 0.81, 1.4], "600 K": [1.1, 1.1, 1.1, 1.4], "900 K": [1.4, 1.4, 1.4, 1.6]}, "highest_power_factor_over_relaxation_time_1e10_W_per_m_K2_s": {"300 K": 2.4, "600 K": 0.49}, "doping_at_that_power_factor_per_cm3": {"300 K": 1e+21, "600 K": 1e+21}, "seebeck_coefficient_at_that_power_factor_microvolt_per_K": {"300 K": 29, "600 K": 13}, "overlap_of_these_bands_eV": 0.33}, "ground_state": {"method": "r²SCAN", "program": "dft", "energy_above_hull_meV_per_atom": 33, "magnetic_order": "none"}, "notes_on_the_results": {"notes": ["The undoped crystal's own electrons and holes change the coefficient by 10 μV/K or more up to 10²¹ per cm³ at 300 K, up to 10²¹ at 600 K and up to 10²¹ at 900 K, and the second set's often at heavier doping and lower temperature too. Those values, of which some even have their sign reversed, hang on the overlap, and on giving electrons and holes the same relaxation time. HSE06 gives these bands no gap.", "The bands have an overlap of 0.33 eV, against an overlap of 0.35 eV without spin–orbit coupling. A narrow gap or an overlap can change much with the method, and these results with it.", "Within 0.3 eV of their top, the valence bands have maxima at a point near k = (0.42, 0, 0.02) (2 valleys). Here k is in the reciprocal axes of the conventional cell. Valleys with a barrier of under 15 meV between them count as one.", "If the real crystal has a gap, even HSE06 may leave it too narrow or closed, since the structure was relaxed without one, which can move the bonds that set it.", "The undoped values hang on the overlap, and the coefficient above all on the assumption that electrons and holes have the same relaxation time. At 300 K the two sets disagree even in its sign, so the bands alone don't settle it.", "The highest power factor is sought among the dopings of 10¹⁷ to 10²¹ per cm³ that give the coefficient the carriers' own sign, and leave the Fermi level within 0.5 eV of the overlap. At 300 and 600 K it is still rising at one of those limits. At 900 K there is no such doping. At 300 and 600 K its coefficient is under 100 μV/K in size, so the carriers' own conduction of heat would leave a poor thermoelectric.", "The remaining notes are on the crystal's structure and ground state.", "The crystal lies 33 meV per atom above another structure of this formula, one built by analogy with a form of ZrNiSn, in space group F-43m."]}, "run_times": {"this_property": ["r²SCAN+SOC single point with band energies, 7 runs (12 atoms, 300 k-points): from 34 s (bands at 52 k-points) to 71 s (bands at 125 k-points) on 16 vCPUs (AMD EPYC), summing to 6.2 min.", "BoltzTraP2, band interpolation and Boltzmann transport (12 atoms, 14 bands, 783 irreducible k-points): 25 s on 4 vCPUs (Intel Xeon).", "BoltzTraP2, band interpolation and search for valleys (12 atoms, 14 bands, 783 irreducible k-points): 23 s on 4 vCPUs (Intel Xeon).", "Together these used 1.7 vCPU-hours."]}}